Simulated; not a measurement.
{"formula": "HfCuAg", "space_group": "P4/nmm", "property": "orbital make-up of the electronic states", "method": {"name": "r²SCAN, with Löwdin's projections of the states", "program": "our DFT code", "known_error": "In our tests on 61 crystals, our DFT code and VASP agreed within 0.05 eV on a centre and 1 point on a share nine times in ten, but another choice of orbitals often changes a share by 10 to 60% of itself, and typically moves a centre by 0.1 eV, or by 0.3 for an early metal's d and 0.7 for a metal's p."}, "notes": ["Our DFT code projects the states on free atoms' orbitals, made orthogonal by Löwdin's method, and our own script averages over energy, so counts and shares are approximate.", "A shell's centre is the mean energy of the middle 80% of its filled states, over all its element's atoms, and its marks are the means around their 10% and 90% points. Its count includes its share of the bonds, so a formally empty shell has one too.", "Energies are from the Fermi level, and states are counted down to −12 eV, or −17 for Hf 5d. A shell may have gaps between its marks, so its centre is a mean and needn't be a level. Weight in a distant band can pull a mark far out, and the centre too.", "Densities of states are of both spins, and are converged to about 5%, except beside narrow peaks and in dips. Those at the Fermi level are averaged over about 0.1 eV, so beside a steep edge they take in its tail.", "The rest of the states lies in shells that aren't named, such as most elements' outer s, or in no orbital, as between the atoms. Most metals' empty p shells aren't projected on, so their neighbours' counts and shares take in part of that weight.", "These states are calculated without spin–orbit coupling, which would split Hf 5d."], "caution": "The crystal's structure or ground state is in some doubt; see the notes after the results.", "values": {"filled_shells": {"Hf 5d": {"electrons_per_atom": 3.3, "centre_eV": -2.72, "lower_mark_eV": -6.1, "upper_mark_eV": -0.5}, "Cu 3d": {"electrons_per_atom": 9.6, "centre_eV": -3.93, "lower_mark_eV": -4.8, "upper_mark_eV": -3.1}, "Ag 4d": {"electrons_per_atom": 9.7, "centre_eV": -5.84, "lower_mark_eV": -6.9, "upper_mark_eV": -4.5}}, "states_at_the_fermi_level_per_eV_per_atom": 0.33, "mean_states_per_eV_per_atom_in_ranges_from_the_fermi_level": {"−1.5 to 0 eV": 0.37, "−0.3 to 0 eV": 0.3, "0 to 0.3 eV": 0.47, "0 to 1.5 eV": 0.75}, "shares_at_the_fermi_level_percent": {"Hf 5d": 71, "Cu 3d": 6, "Ag 4d": 5, "the rest": 18}, "states_at_the_fermi_level_per_eV_per_atom_of_its_element": {"Hf 5d": 0.71, "Cu 3d": 0.064, "Ag 4d": 0.046}}, "structure": {"origin_choice": 2, "cell": {"a": 3.387, "c": 8.731}, "sites": [["Hf", "2c", 0.25, 0.25, 0.2318], ["Cu", "2c", 0.25, 0.25, 0.9286], ["Ag", "2c", 0.25, 0.25, 0.5836]], "relaxed_in": "r²SCAN", "starting_structure": "a calculated one from the Open Quantum Materials Database"}, "ground_state": {"method": "r²SCAN", "program": "our DFT code", "energy_above_hull_meV_per_atom": 101, "magnetic_order": "ferromagnetic", "kind_of_order_is_decided_in_this_method": false}, "notes_on_the_results": {"notes": ["Within 1.5 eV of the Fermi level the density of states, per eV and atom and averaged over about 0.1 eV, is highest (1.08) at +1.15 eV. Within 1.5 eV of the Fermi level it is lowest (0.30) at −0.10 eV.", "The remaining notes are on the crystal's structure and ground state.", "The magnetic order is undecided, since the lowest states are too close to rank with confidence. DFT often gives a metal weak moments that the real one lacks, so this one's may not be real."]}, "run_times": {"this_property": ["Our DFT code, r²SCAN single point with density of states (6 atoms, 484 k-points, 2,888-point k-mesh for the density of states, spin-polarised): 50 s on 16 vCPUs (Intel Xeon)."]}}